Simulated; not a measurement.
{"material": "amorphous Sb₅₀Ge₁₇Se₃₃", "family": "infrared chalcogenide glasses", "design": {"base": "Sb", "second": "Ge", "second_percent": 17, "third": "Se", "third_percent": 33, "fourth": null, "fourth_percent": 0}, "nominal_atomic_percent": {"Ge": 17.0, "Sb": 50.0, "Se": 33.0}, "method": "One cell of this glass, which learned potentials quenched from the melt and DFT then relaxed. One cell's values scatter about the glass's. The melts were cooled under a load, which was chosen to bring six trial glasses near their measured densities. So fast a quench leaves more disorder than a real glass has, and the composition may really crystallise or unmix. VASP then calculated the cells in r²SCAN+rVV10 at one k-point, without spin. A learned potential proposes how the ions follow a strain or a field, and directions in which it slides are pinned. That can leave one cell's modulus a fifth too high. The moduli are Voigt's averages, an upper bound. Neighbours are counted within 0.4 Å of the sum of their covalent radii but not across four-membered rings, and their means are over the atoms. The mean bond length averages each kind of bond's median. The formation energy is from the elements' crystals and molecules, with no correction. The electrons' responses are plain r²SCAN's. The spectrum is of independent electrons on a finer mesh, with the empty bands raised by HSE06's shift. Tauc's line is fitted where α is 100,000 to 400,000 per cm. The index is at 1550 nm, from that spectrum alone. The index leaves out the defects' absorption, below the Tauc gap or under 0.25 eV in r²SCAN. A nearly gapless cell's index can be a fifth from the others'.", "check_against_measurements": {"summary": "Against measurements on chalcogenide films and glasses, this method's mean error, and its root-mean-square error in a change, were: density 3% low and 4% (32 cases, and 1 with no value); Young's modulus 14% low and 20% (32 cases); index 7% high and 11% (18 cases); dielectric constant κ 4% high and 24% (8 cases, and 2 with no value); Tauc gap 22% low and 29% (27 cases). Over amorphous materials of all sorts, they were 1% high and 2% for 50 bond lengths, and 1% high and 13% for 53 coordination numbers. Between like materials the Tauc gap did no better than predicting no change. There were too few cases to judge dielectric constant κ. No formation energy or thermal conductivity was compared.", "properties": {"density": {"bar": "met", "least_change_taken_as_resolved": "10%"}, "Young's modulus": {"bar": "missed, with an error in a change of 20%, against a bar of 13% and 44% for predicting no change", "least_change_taken_as_resolved": "22%"}, "refractive index": {"bar": "missed, with an error in a change of 11%, against a bar of 3.5% and 22% for predicting no change", "least_change_taken_as_resolved": "13%"}, "mean bond length": {"bar": "missed, with an error in a change of 2.7% among films, against a bar of 2% and 22% for predicting no change", "least_change_taken_as_resolved": "4%"}, "mean coordination number": {"bar": "missed, with an error in a change of 13% (15% among films), against a bar of 10% and 69% for predicting no change", "least_change_taken_as_resolved": "17%"}}, "failed": {"Tauc gap, between like materials": "an error in a change of 29%, against a bar of 9% and 24% for predicting no change"}}, "atoms_in_the_cell": {"Ge": 17, "Sb": 50, "Se": 33}, "density_g_per_cm3": 5.56, "youngs_modulus_gpa": 27.13, "mean_coordination": 2.9, "mean_bond_length_angstrom": 2.694, "formation_energy_ev_per_atom": -0.029, "bulk_modulus_gpa": 21.978, "shear_modulus_gpa": 10.481, "failures": [], "structure_from_the_learned_potential": {"cubic_cell_side_angstrom": 14.268, "positions_angstrom": {"Ge": [[13.503, 6.673, 11.956], [9.806, 11.938, 8.629], [8.811, 8.282, 2.629], [1.789, 5.391, 13.747], [7.495, 4.681, 2.692], [1.893, 5.779, 6.908], [5.217, 7.908, 3.725], [12.347, 12.338, 14.005], [12.705, 11.581, 5.993], [5.76, 7.249, 12.226], [2.704, 5.388, 11.444], [2.305, 5.484, 2.806], [3.375, 2.342, 9.021], [11.009, 5.369, 3.845], [9.028, 0.74, 9.368], [10.241, 9.496, 14.126], [5.729, 13.465, 1.108]], "Sb": [[11.679, 10.705, 1.746], [3.302, 13.324, 12.177], [10.598, 13.693, 12.521], [5.301, 9.852, 8.427], [12.891, 6.273, 2.182], [0.652, 2.551, 8.906], [4.55, 11.216, 1.805], [5.92, 13.907, 6.564], [2.605, 8.104, 2.612], [11.978, 4.669, 12.755], [0.292, 0.626, 5.24], [9.906, 0.468, 5.753], [11.666, 8.663, 7.478], [4.756, 14.157, 9.255], [4.531, 11.354, 6.055], [12.199, 1.429, 1.965], [14.038, 3.448, 5.691], [0.583, 7.772, 14.068], [9.758, 0.276, 0.907], [0.979, 9.2, 7.936], [2.596, 12.838, 7.867], [7.476, 12.987, 13.378], [11.17, 3.562, 5.814], [11.912, 3.407, 10.109], [6.738, 11.986, 9.661], [9.168, 11.909, 2.45], [14.235, 14.157, 8.008], [4.886, 1.963, 3.717], [11.099, 10.171, 11.599], [5.482, 11.362, 12.131], [2.632, 9.103, 12.513], [6.623, 10.178, 4.239], [8.352, 2.548, 13.844], [8.934, 6.3, 11.469], [2.386, 11.422, 14.205], [2.548, 1.08, 2.26], [14.186, 8.37, 3.899], [14.156, 14.079, 0.587], [2.894, 12.806, 3.554], [8.219, 5.939, 8.661], [5.472, 6.18, 5.783], [0.125, 3.925, 2.827], [6.762, 3.573, 9.473], [7.307, 8.671, 6.696], [12.16, 13.722, 4.203], [0.58, 11.766, 2.225], [0.883, 1.527, 11.651], [10.988, 5.407, 8.041], [0.052, 3.358, 13.762], [4.218, 1.018, 14.167]], "Se": [[3.29, 4.731, 4.897], [0.742, 5.919, 10.148], [6.708, 6.908, 1.984], [11.855, 7.865, 10.604], [3.529, 4.647, 0.91], [4.597, 4.114, 8.002], [7.605, 8.618, 11.62], [9.557, 7.038, 4.652], [9.05, 12.297, 6.32], [3.805, 1.032, 5.945], [12.374, 11.124, 8.411], [9.955, 7.268, 0.567], [9.726, 4.145, 2.164], [7.774, 2.041, 7.644], [6.376, 3.104, 1.285], [11.444, 9.704, 5.088], [6.533, 14.177, 3.281], [3.067, 7.97, 6.899], [6.877, 1.136, 12.257], [7.148, 4.324, 5.006], [0.79, 10.781, 5.852], [13.437, 10.818, 12.492], [9.519, 2.733, 10.847], [14.038, 6.742, 5.918], [4.255, 6.946, 10.407], [8.074, 10.529, 0.472], [2.153, 10.932, 9.555], [3.537, 3.127, 11.378], [11.189, 0.794, 7.989], [12.597, 0.75, 11.345], [4.485, 8.089, 14.034], [6.842, 5.172, 12.614], [9.261, 9.377, 8.424]]}}, "structure_relaxed_by_dft": {"cubic_cell_side_angstrom": 14.366, "positions_angstrom": {"Ge": [[13.514, 6.707, 12.182], [10.032, 11.978, 8.761], [8.766, 8.305, 2.603], [1.829, 5.458, 13.81], [7.531, 4.721, 2.715], [2.124, 5.829, 6.825], [5.123, 7.874, 3.783], [12.453, 12.38, 14.081], [12.919, 11.623, 6.163], [5.671, 7.328, 12.234], [2.628, 5.546, 11.456], [2.242, 5.382, 2.849], [3.495, 2.371, 8.84], [11.017, 5.343, 3.895], [8.967, 0.774, 9.359], [10.174, 9.592, 14.16], [5.645, 13.527, 1.102]], "Sb": [[11.691, 10.703, 1.682], [3.159, 13.321, 12.363], [10.731, 13.736, 12.482], [5.53, 9.814, 8.406], [12.903, 6.252, 2.264], [0.686, 2.673, 8.869], [4.368, 11.311, 1.869], [6.088, 14.199, 6.625], [2.488, 8.019, 2.663], [12.094, 4.573, 12.891], [0.364, 0.758, 5.303], [10.112, 0.266, 5.836], [11.885, 8.748, 7.837], [4.942, 14.22, 9.282], [4.832, 11.509, 6.195], [12.181, 1.411, 1.968], [14.105, 3.55, 5.739], [0.536, 7.763, 14.32], [9.831, 0.202, 0.763], [1.216, 9.199, 7.947], [2.71, 12.949, 7.887], [7.432, 13.037, 13.482], [11.217, 3.565, 5.919], [11.988, 3.299, 10.228], [6.806, 11.974, 9.785], [9.295, 12.088, 2.409], [0.056, 14.358, 8.065], [4.915, 2.056, 3.716], [11.188, 10.249, 11.659], [5.42, 11.429, 12.223], [2.465, 9.143, 12.665], [6.451, 10.255, 4.114], [8.356, 2.518, 13.939], [8.848, 6.308, 11.512], [2.186, 11.467, 0.002], [2.551, 1.149, 2.227], [14.2, 8.348, 3.958], [14.204, 14.229, 0.551], [2.8, 13.017, 3.636], [8.341, 5.995, 8.648], [5.823, 6.544, 6.015], [14.358, 3.889, 2.828], [6.826, 3.619, 9.381], [7.585, 8.914, 6.489], [12.449, 13.764, 4.209], [0.416, 12.01, 2.355], [1.195, 1.789, 11.639], [11.102, 5.412, 8.174], [0.166, 3.37, 13.78], [4.17, 0.981, 14.207]], "Se": [[3.274, 4.61, 4.846], [0.592, 6.046, 10.281], [6.652, 6.905, 2.006], [11.788, 7.833, 10.895], [3.528, 4.669, 0.914], [4.716, 4.253, 7.954], [7.573, 8.634, 11.635], [9.631, 7.112, 4.573], [9.169, 12.238, 6.413], [3.862, 1.051, 5.973], [12.623, 11.304, 8.618], [9.83, 7.357, 0.483], [9.77, 4.117, 2.189], [7.924, 2.147, 7.517], [6.391, 3.154, 1.271], [11.58, 9.717, 5.425], [6.497, 14.322, 3.233], [3.264, 8.064, 6.678], [6.849, 1.141, 12.389], [7.17, 4.471, 5.03], [0.892, 10.793, 5.93], [13.569, 10.757, 12.679], [9.536, 2.71, 10.926], [14.253, 6.818, 6.045], [4.159, 7.112, 10.394], [8.062, 10.688, 0.557], [2.461, 10.976, 9.554], [3.479, 3.265, 11.329], [11.232, 0.537, 8.16], [12.738, 0.753, 11.609], [4.397, 8.116, 14.077], [6.658, 5.192, 12.523], [9.527, 9.412, 8.865]]}}, "run_times": ["melt and quench on a learned NEP in LAMMPS, and an anneal on PET-MAD-S 1.6, 6 runs (100 atoms): 743 to 1,254 s each on 4 vCPUs (AMD EPYC, Intel Xeon).", "r²SCAN+rVV10 relaxation in VASP, 6 runs (100 atoms): 635 to 1,038 s each on 16 vCPUs (AMD EPYC, Intel Xeon).", "r²SCAN response to a field in VASP, 2 runs (100 atoms): 3,719 to 5,805 s each on 16 vCPUs (AMD EPYC, Intel Xeon).", "a step, with no result: 326 s on 16 vCPUs (AMD EPYC).", "r²SCAN+rVV10 elastic constants in VASP, 6 runs (100 atoms): 651 to 1,235 s each on 16 vCPUs (AMD EPYC, Intel Xeon).", "HSE06 levels in VASP, 4 runs (100 atoms): 144 to 218 s each on 16 vCPUs (AMD EPYC, Intel Xeon).", "r²SCAN optical spectrum in VASP, 4 runs (100 atoms): 377 to 617 s each on 16 vCPUs (AMD EPYC, Intel Xeon).", "r²SCAN response to a field in VASP, with no result, 2 runs: 71 to 114 s each on 16 vCPUs (AMD EPYC)."]}